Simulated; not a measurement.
{"material": "amorphous SiO₂/largely crystalline HfO₂ with an oxide layer of 75% Ce and 25% Gd", "family": "dipole layers between amorphous silica and largely crystalline hafnia", "design": {"dopant": "Ce", "codopant": "Gd", "share": 25}, "added_cations_1e14_per_cm2": {"Ce": 5.44, "Gd": 1.81}, "method": "Learned potentials made this structure. NEP89 quenched the two films, and PET-MAD relaxed them, and then, with every mass set to 25 u, melted the middle of the stack at 5000 K, held it at 3200 K for 4.5 ps, cooled it to 1400 K in 9 ps and then to 100 K, and relaxed it. r²SCAN in VASP at 420 eV (PAW, Γ point, dipole correction) then relaxed it for up to 12 steps, towards 0.12 eV/Å. Atoms tagged 0 stayed where the potentials put them, and those tagged 2 moved as one body. A threshold shift is the vacuum step of a blank, which is the same stack with a layer of HfO₂, less this stack's. The learned potential is poor for open 4f shells, so it melted Y in place of Gd, and only the DFT relaxation tells the two apart. There Gd is trivalent, with its 4f electrons held in the core, so their levels are left out of the gap. Our DFT code has no PAW file of Eu, Gd or Yb with 4f in the core, so VASP calculated these cells. The undoped ones are our DFT code's.", "check_against_measurements": "This method missed its check: for six elements, differences between mean shifts were 0.32 V off, where 0.25 was allowed and predicting no change gives 0.44. That supports a large change's direction, and not its size. The other quantities are unchecked. No measured shift was compared for Ce. Measured with Gd alone, in other stacks: about −0.35 V from a cap of unknown dose, though +0.11 V without the gate's silicon overlayer (Caraveo-Frescas et al., Applied Physics Letters, 2012).", "limits": "There is no silicon channel, gate metal or fixed charge, and the layer was put at the interface by hand. The potentials have no explicit long-range electrostatics. PET-MAD's energies favour large dipoles more than r²SCAN's do, so it probably exaggerates differences between layers. The slab's free faces can set its gap. The melt's height is fixed by an assumed volume for each oxide, which the added thickness mostly repeats.", "note": "This is one small glass. Its step scatters from glass to glass by 0.6 to 1.2 V, depending on the layer, so only the mean of many is a prediction. A state's shares are of its weight inside VASP's PAW spheres, and another division would give other shares.", "zero_of_the_shifts": "The blank only adds HfO₂ to HfO₂, which should shift nothing, yet its vacuum step lies 0.26 ± 0.05 V from that of the stack with no layer, for an unknown cause. So the zero of these shifts is unsure by about that much, and those from the blank were mostly more negative than the measured ones.", "threshold_shift_of_all_cells_V": {"mean": -0.508, "standard_error": 0.065, "cells": 121, "mean_from_the_stack_with_no_layer": -0.233}, "r2SCAN": {"vacuum_step_hafnia_less_silica_eV": -1.045, "slab_gap_eV": 1.31, "highest_filled_state_shares": {"Si": 0.0, "O": 0.89, "Hf": 0.09, "Gd": 0.0, "Ce": 0.02}, "lowest_empty_state_shares": {"Si": 0.0, "O": 0.01, "Hf": 0.0, "Gd": 0.0, "Ce": 0.99}, "threshold_shift_V": -0.464, "largest_force_left_eV_per_angstrom": 0.125, "dopants": {"Ce": {"effective_coordination_number": 4.81, "oxygen_bond_angstrom": 2.21, "share_of_its_oxygens_on_Si": 0.44, "share_of_its_oxygens_on_Hf": 0.56}, "Gd": {"effective_coordination_number": 6.94, "oxygen_bond_angstrom": 2.357, "share_of_its_oxygens_on_Si": 0.13, "share_of_its_oxygens_on_Hf": 0.93}}, "Si_O_Si_bridges": 42, "oxygens_on_one_Si": 12, "O_O_bonds": 0}, "structure_from_the_learned_potentials": {"cell_angstrom": [10.5, 10.5, 30.0], "elements": "Si O O O O O O Si O Si O O Si O Si Si O O O O O O O Si O Si Si Si O Si O O Si O Si O O O Si Si O O O O O O Si Si O O O O O O Si Si O O O O O Si Si O O O O Si O Si O Si O Hf Hf O Hf Hf Hf O O Hf Hf O O Hf Hf O Hf O O O O O O O Hf O Hf Hf O O O Hf O O O O O O Hf O O Hf O O O Hf O O O Hf O O O Hf O Hf O O O O O O O Hf Hf O Hf Hf O O O O Gd O Gd O O O O O O Ce O Ce Ce Ce Ce O O O Ce O O O O", "tags": "00010101010100010110011010101001110000010110100111100011001011001011111012222121222122121121212221111221221122111111122222211221112121211221211111111111111111111111111", "positions_angstrom": [[4.192, 7.309, 6.618], [10.113, 2.678, 7.294], [5.676, 0.878, 5.496], [5.657, 4.03, 12.081], [7.445, 2.252, 7.002], [3.462, 5.052, 12.786], [2.158, 2.069, 6.772], [5.593, 9.929, 11.347], [2.629, 6.923, 6.39], [1.492, 8.543, 14.15], [1.363, 6.406, 8.719], [4.974, 6.066, 10.427], [7.486, 5.762, 8.952], [6.693, 7.176, 8.839], [5.198, 10.013, 6.315], [8.281, 0.31, 10.12], [8.448, 8.192, 6.752], [7.445, 5.19, 10.458], [8.612, 8.186, 12.389], [10.499, 6.681, 6.351], [5.989, 3.708, 5.628], [3.481, 3.123, 10.861], [0.021, 8.111, 10.436], [3.377, 1.341, 7.568], [9.406, 10.422, 11.29], [1.363, 6.176, 7.091], [7.976, 6.885, 13.208], [5.959, 2.256, 6.378], [4.333, 0.359, 11.705], [1.162, 3.162, 7.454], [6.44, 9.789, 7.336], [10.183, 5.534, 10.639], [0.764, 6.662, 10.195], [1.349, 1.726, 11.271], [8.837, 1.728, 7.599], [5.156, 6.067, 6.259], [8.263, 9.516, 9.154], [6.666, 4.734, 7.998], [5.213, 7.354, 9.456], [2.094, 5.874, 12.688], [4.788, 8.552, 5.712], [10.398, 3.114, 14.562], [2.779, 9.502, 14.084], [4.737, 2.256, 7.478], [6.827, 0.373, 10.803], [1.644, 3.34, 9.01], [6.424, 5.077, 6.404], [5.75, 0.502, 16.894], [3.136, 10.075, 18.199], [3.55, 6.753, 17.185], [0.92, 4.754, 12.737], [8.926, 6.031, 8.269], [8.643, 1.626, 9.206], [3.774, 10.405, 6.984], [4.063, 3.616, 12.285], [9.926, 4.768, 12.055], [4.245, 7.67, 8.216], [7.83, 5.786, 5.904], [5.252, 8.697, 10.364], [1.404, 4.589, 6.768], [4.265, 4.207, 20.935], [9.934, 8.903, 11.721], [8.938, 6.659, 6.758], [8.978, 0.225, 6.986], [7.71, 7.429, 14.696], [2.813, 1.052, 9.066], [1.998, 6.638, 11.252], [2.308, 2.264, 10.096], [6.801, 1.724, 16.886], [6.126, 5.419, 11.4], [5.986, 9.387, 12.85], [8.029, 9.513, 7.544], [2.546, 5.11, 19.047], [9.646, 1.503, 24.077], [4.398, 9.337, 22.976], [0.9, 7.898, 24.501], [6.147, 1.502, 24.078], [2.74, 1.362, 17.48], [9.646, 6.753, 24.076], [4.806, 4.353, 16.016], [2.648, 8.22, 22.684], [7.896, 9.34, 22.98], [2.648, 6.75, 24.073], [4.123, 1.464, 20.408], [0.894, 5.457, 24.443], [0.897, 4.086, 22.975], [9.744, 4.885, 20.254], [7.892, 5.459, 24.45], [2.58, 10.149, 20.182], [0.716, 9.546, 20.892], [7.898, 2.652, 24.503], [0.485, 6.66, 20.344], [6.148, 2.972, 22.688], [6.106, 4.572, 18.715], [7.898, 7.901, 24.504], [4.396, 7.898, 24.502], [7.896, 4.089, 22.978], [9.546, 2.241, 17.146], [8.256, 7.343, 16.8], [6.505, 5.801, 20.262], [9.729, 10.263, 18.898], [2.647, 2.97, 22.683], [4.395, 2.649, 24.502], [4.308, 4.949, 17.82], [7.892, 0.21, 24.452], [9.635, 0.25, 22.492], [9.812, 7.786, 18.071], [6.432, 1.314, 14.075], [0.9, 2.648, 24.501], [2.643, 0.246, 22.491], [2.574, 6.388, 20.51], [1.768, 1.422, 19.402], [8.297, 6.733, 20.26], [2.798, 3.16, 20.128], [7.437, 1.492, 20.004], [4.67, 6.654, 19.972], [5.741, 10.346, 18.399], [0.898, 9.336, 22.975], [9.646, 8.224, 22.688], [6.142, 0.249, 22.492], [0.894, 0.207, 24.445], [4.397, 4.087, 22.975], [2.644, 5.495, 22.49], [1.415, 1.098, 16.099], [4.481, 9.407, 20.809], [6.147, 6.75, 24.077], [6.141, 5.498, 22.49], [5.783, 0.468, 20.39], [2.54, 8.131, 19.574], [8.367, 9.324, 16.388], [4.398, 0.207, 24.448], [9.753, 6.144, 16.033], [6.148, 8.223, 22.688], [8.103, 9.507, 20.865], [9.635, 5.499, 22.491], [9.919, 4.082, 16.254], [9.324, 0.897, 20.446], [9.647, 2.974, 22.688], [2.647, 1.5, 24.075], [9.642, 8.274, 20.008], [4.397, 5.456, 24.446], [1.334, 4.738, 16.63], [9.667, 2.732, 19.91], [1.101, 4.119, 20.917], [7.844, 3.073, 18.438], [9.382, 0.443, 14.424], [4.63, 8.254, 18.397], [9.355, 4.796, 18.316], [9.399, 3.267, 11.945], [7.828, 4.121, 15.993], [7.818, 4.283, 20.846], [6.556, 6.453, 12.557], [4.01, 2.593, 13.524], [6.21, 3.243, 15.06], [6.642, 7.205, 17.944], [1.226, 6.7, 17.041], [4.32, 0.398, 13.868], [7.553, 9.852, 14.368], [10.063, 0.212, 16.696], [1.915, 6.971, 13.873], [4.39, 1.25, 16.286], [0.528, 9.064, 12.898], [0.088, 1.84, 13.046], [0.821, 8.589, 15.614], [8.989, 5.653, 13.05], [3.554, 3.066, 18.212], [5.804, 9.792, 15.796]]}, "structure_after_r2SCAN": {"cell_angstrom": [10.5, 10.5, 30.0], "elements": "Si O O O O O O Si O Si O O Si O Si Si O O O O O O O Si O Si Si Si O Si O O Si O Si O O O Si Si O O O O O O Si Si O O O O O O Si Si O O O O O Si Si O O O O Si O Si O Si O Hf Hf O Hf Hf Hf O O Hf Hf O O Hf Hf O Hf O O O O O O O Hf O Hf Hf O O O Hf O O O O O O Hf O O Hf O O O Hf O O O Hf O O O Hf O Hf O O O O O O O Hf Hf O Hf Hf O O O O Gd O Gd O O O O O O Ce O Ce Ce Ce Ce O O O Ce O O O O", "tags": "00010101010100010110011010101001110000010110100111100011001011001011111012222121222122121121212221111221221122111111122222211221112121211221211111111111111111111111111", "positions_angstrom": [[4.192, 7.309, 6.618], [10.113, 2.678, 7.294], [5.676, 0.878, 5.496], [5.643, 4.001, 12.048], [7.445, 2.252, 7.002], [3.474, 5.098, 12.743], [2.158, 2.069, 6.772], [5.563, 9.946, 11.307], [2.629, 6.923, 6.39], [1.498, 8.565, 14.03], [1.363, 6.406, 8.719], [4.962, 6.062, 10.416], [7.486, 5.762, 8.952], [6.693, 7.176, 8.839], [5.198, 10.013, 6.315], [8.263, 0.318, 10.107], [8.448, 8.192, 6.752], [7.438, 5.181, 10.453], [8.559, 8.148, 12.286], [10.499, 6.681, 6.351], [5.989, 3.708, 5.628], [3.462, 3.164, 10.827], [-0.011, 8.124, 10.366], [3.377, 1.341, 7.568], [9.379, 10.423, 11.278], [1.363, 6.176, 7.091], [7.979, 6.849, 13.149], [5.959, 2.256, 6.378], [4.326, 0.416, 11.631], [1.162, 3.162, 7.454], [6.44, 9.789, 7.336], [10.172, 5.55, 10.605], [0.748, 6.681, 10.174], [1.377, 1.678, 11.234], [8.837, 1.728, 7.599], [5.156, 6.067, 6.259], [8.263, 9.516, 9.154], [6.666, 4.734, 7.998], [5.213, 7.354, 9.456], [2.086, 5.887, 12.653], [4.788, 8.552, 5.712], [10.269, 3.202, 14.364], [2.8, 9.465, 13.811], [4.737, 2.256, 7.478], [6.818, 0.38, 10.798], [1.644, 3.34, 9.01], [6.424, 5.077, 6.404], [5.832, 0.63, 16.702], [3.214, 10.292, 17.882], [3.665, 6.898, 16.852], [0.939, 4.74, 12.66], [8.926, 6.031, 8.269], [8.643, 1.626, 9.206], [3.774, 10.405, 6.984], [4.036, 3.642, 12.255], [9.937, 4.732, 11.992], [4.245, 7.67, 8.216], [7.83, 5.786, 5.904], [5.24, 8.71, 10.333], [1.404, 4.589, 6.768], [4.257, 4.428, 20.607], [9.884, 8.889, 11.651], [8.938, 6.659, 6.758], [8.978, 0.225, 6.986], [7.735, 7.408, 14.635], [2.813, 1.052, 9.066], [1.971, 6.689, 11.243], [2.318, 2.266, 10.077], [7.004, 1.735, 16.601], [6.11, 5.4, 11.379], [5.919, 9.37, 12.805], [8.029, 9.513, 7.544], [2.59, 5.359, 18.705], [9.725, 1.726, 23.754], [4.477, 9.559, 22.653], [0.978, 8.12, 24.178], [6.226, 1.724, 23.755], [2.779, 1.562, 17.172], [9.725, 6.975, 23.753], [4.93, 4.463, 15.749], [2.727, 8.443, 22.361], [7.975, 9.562, 22.656], [2.726, 6.972, 23.75], [4.172, 1.69, 20.094], [0.973, 5.68, 24.12], [0.976, 4.309, 22.652], [9.823, 5.116, 19.983], [7.971, 5.682, 24.127], [2.668, 10.342, 19.863], [0.818, 9.767, 20.584], [7.977, 2.874, 24.18], [0.612, 6.87, 20.087], [6.226, 3.195, 22.365], [6.131, 4.707, 18.419], [7.977, 8.123, 24.181], [4.475, 8.12, 24.179], [7.974, 4.312, 22.654], [9.7, 2.387, 16.948], [8.406, 7.367, 16.677], [6.623, 6.059, 19.831], [9.806, 10.435, 18.62], [2.726, 3.192, 22.36], [4.474, 2.871, 24.179], [4.371, 5.096, 17.52], [7.971, 0.433, 24.129], [9.714, 0.473, 22.169], [9.954, 7.926, 17.847], [6.43, 1.294, 13.92], [0.978, 2.871, 24.178], [2.722, 0.468, 22.168], [2.693, 6.574, 20.217], [1.826, 1.596, 19.074], [8.461, 6.93, 20.005], [2.832, 3.35, 19.822], [7.527, 1.661, 19.761], [4.754, 6.84, 19.679], [5.831, 10.532, 18.21], [0.976, 9.559, 22.652], [9.725, 8.447, 22.365], [6.221, 0.472, 22.169], [0.973, 0.43, 24.122], [4.476, 4.31, 22.652], [2.723, 5.718, 22.167], [1.524, 1.191, 15.737], [4.555, 9.64, 20.511], [6.226, 6.972, 23.754], [6.22, 5.721, 22.167], [5.835, 0.714, 20.136], [2.652, 8.323, 19.261], [8.394, 9.337, 16.219], [4.476, 0.429, 24.124], [9.898, 6.274, 15.802], [6.227, 8.445, 22.365], [8.226, 9.701, 20.578], [9.714, 5.722, 22.168], [10.006, 4.202, 16.038], [9.42, 1.095, 20.16], [9.726, 3.196, 22.365], [2.726, 1.723, 23.752], [9.758, 8.461, 19.772], [4.476, 5.678, 24.123], [1.426, 4.783, 16.354], [9.747, 2.939, 19.644], [1.177, 4.332, 20.604], [7.915, 3.255, 18.208], [9.361, 0.474, 14.306], [4.707, 8.444, 18.082], [9.422, 5.044, 18.038], [9.432, 3.229, 11.819], [7.909, 4.247, 15.837], [7.884, 4.519, 20.5], [6.537, 6.409, 12.56], [3.929, 2.614, 13.476], [6.334, 3.28, 14.87], [6.801, 7.242, 17.897], [1.342, 6.778, 16.847], [4.288, 0.441, 13.8], [7.526, 9.829, 14.262], [10.129, 0.311, 16.475], [1.865, 6.961, 13.858], [4.523, 1.462, 16.111], [0.451, 9.028, 12.844], [0.096, 1.802, 12.972], [0.901, 8.732, 15.517], [8.986, 5.609, 12.991], [3.563, 3.267, 17.908], [5.748, 9.827, 15.71]]}, "run_times": ["melt and quench of 2 cells with the learned potential PET-MAD, 64 runs (167 atoms): 2,707 to 6,148 s each on 4 vCPUs (AMD EPYC, Intel Xeon).", "r²SCAN relaxation in VASP, 127 runs (167 atoms): 1,610 to 22,745 s each on 16 vCPUs (AMD EPYC, Intel Xeon).", "HSE06 single point in VASP, 4 runs (167 atoms): 1,684 to 2,945 s each on 16 vCPUs (AMD EPYC, Intel Xeon).", "r²SCAN relaxation in VASP, with no result as it passed its time limit: 24,004 s on 16 vCPUs (Intel Xeon)."]}